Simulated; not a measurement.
{"material": "ErAu on β-Ga₂O₃(001)", "family": "contacts to zinc oxide and gallium oxide", "design": {"semiconductor": "beta-Ga2O3", "face": "(001)", "contact": "ErAu"}, "name": "ErAu on β-Ga₂O₃(001)", "semiconductor": "beta-Ga2O3", "semiconductor_face": "(001)", "contact": "ErAu", "contact_structure": "relaxed from COD 1510124", "contact_space_group": "Pm-3m", "spin": "none, so any magnetic order is left out", "terminating_element": null, "segregated_element": null, "method": "Periodic cells of alternating semiconductor and contact, each with two interfaces and its own orientation of the contact, which takes the strain. The learned potential PET-MAD chose each cell's endings and arrangement. The DFT code then relaxed all but the semiconductor's middle in r²SCAN (PAW, 480 eV). That build's own runs of the bulk crystals set its energies and levels against tables of the crystals' lattices, energies of formation and HSE06 band edges. A barrier joins r²SCAN's Fermi level to the bulk's HSE06 band edges through the electrostatic potential in that middle. It and the interface energy are means of the cell's two interfaces. The interface energy is against the bulk semiconductor and the strained contact, whose strain energy is the learned potential's, at the chemical potentials given, which are in the middle of any range that is left free, and against the pure element for any added atoms. That with no reservoir has each cell at the potentials that favour it least, of those that the two crystals allow. A relaxation has settled once its forces are under 0.12 eV/Å and the next step promises under 0.03 eV, or once they are under 0.35 eV/Å and two steps have gained under 0.03 eV.", "check_against_measurements": {"summary": "This method failed its comparison with measurements on such contacts. Against published electron barriers of 28 contacts on ZnO and β-Ga₂O₃, it was 0.57 eV off (root mean square), and 0.28 eV too low on average. The difference between two contacts was 0.75 eV off, which is worse than the 0.25 eV of predicting none, as it makes barriers vary with the metal far more than measured ones do. Compounds and interface energies are unchecked. That comparison came before the search was made to favour stoichiometric faces, and a rerun of most of its cases was still worse than predicting none. The calculated gaps of ZnO and β-Ga₂O₃ are only 2.50 and 4.19 eV, against a measured 3.35 (as quoted in Allen's thesis, University of Canterbury, 2008) and 4.88 (as quoted by Mock et al., Physical Review B 96, 245205, 2017), so hole barriers are probably too low. So these values are this method's, and aren't known to be a real contact's.", "properties": {}}, "notes": ["the 4f electrons of Er are held in the core, as for a trivalent atom", "every interface is clean and at 0 K; the search lets the outer 3 to 4 Å of each crystal mix, which for a reactive metal can take up most or all of the contact, as that may be only 11 Å thick", "the search is short and can miss the lowest arrangement, and the barriers have no image lowering or band bending", "the k-mesh is shifted to leave out the zone's centre, so states at a band's very edge aren't sampled; a negative barrier means that the Fermi level lies in the band, and its size is rough", "the learned potential was given Y in place of Er", "in choosing the cells, any more or less O than a stoichiometric face has was priced at whichever end of the semiconductor's range of chemical potentials favours it least"], "caution": "Some of these results are doubtful; see the notes after them.", "electron_barrier_eV": -0.13, "hole_barrier_eV": 4.32, "hse06_band_gap_eV": 4.19, "interface_energy_J_per_m2": -3.29, "interface_energy_with_no_reservoir_J_per_m2": -0.92, "values_are": "means over the cells", "cells_without_a_result": 0, "barrier_standard_error_eV": 0.27, "barrier_standard_error_is": "from the 0.27 eV by which such a contact's cells usually scatter", "chemical_potentials_against_the_elements_eV": {"Ga": -2.61, "O": -1.74, "Er": -0.94, "Au": -0.94}, "cells": [{"contact_face": "(110)", "contact_strains_percent": [6.3, -0.9], "area_angstrom2": 74.5, "formula": "Au21Er24Ga64O107", "electron_barrier_eV": -0.13, "hole_barrier_eV": 4.32, "interface_energy_J_per_m2": -3.29, "rough_electron_barriers_at_the_semiconductors_upper_and_lower_faces_from_the_field_in_its_middle_eV": [-0.19, -0.07], "k_mesh": [4, 2, 1], "largest_force_eV_per_angstrom": 0.093, "relaxation_settled": true, "thickest_mixed_layer_angstrom": 1.9, "contact_atoms": 45, "contact_atoms_over_3.6_angstrom_from_the_semiconductors": 22, "structure_from_the_learned_potential": {"lattice_angstrom": [[-1.519, 6.128, 0.0], [-12.153, 0.0, 0.0], [2.32, -1.988, 38.658]], "species": ["Au", "Au", "Au", "Er", "Er", "Er", "Au", "Er", "Au", "Au", "Au", "Au", "O", "Er", "Er", "Er", "Er", "Er", "O", "O", "O", "O", "O", "O", "O", "O", "Ga", "Ga", "Ga", "Ga", "O", "O", "O", "O", "Ga", "Ga", "Ga", "Ga", "O", "O", "O", "O", "O", "O", "O", "O", "Ga", "Ga", "Ga", "Ga", "O", "O", "O", "O", "Ga", "Ga", "Ga", "Ga", "O", "O", "O", "O", "O", "O", "O", "O", "Ga", "Ga", "Ga", "Ga", "O", "O", "O", "O", "Ga", "Ga", "Ga", "Ga", "O", "O", "O", "O", "O", "O", "O", "O", "Ga", "Ga", "Ga", "Ga", "O", "O", "O", "O", "Ga", "Ga", "Ga", "Ga", "O", "O", "O", "O", "O", "O", "O", "O", "Ga", "Ga", "Ga", "Ga", "O", "O", "O", "O", "Ga", "Ga", "Ga", "Ga", "O", "O", "O", "O", "O", "O", "O", "O", "Ga", "Ga", "Ga", "Ga", "O", "O", "O", "O", "Ga", "Ga", "Ga", "Ga", "O", "O", "O", "O", "O", "O", "O", "O", "Ga", "Ga", "Ga", "Ga", "O", "O", "O", "O", "Ga", "Ga", "Ga", "Ga", "O", "O", "O", "O", "O", "O", "O", "O", "Ga", "Ga", "Ga", "Ga", "O", "O", "O", "Ga", "O", "Ga", "Ga", "Ga", "O", "O", "O", "O", "O", "O", "O", "Er", "O", "Er", "Er", "Er", "Er", "O", "O", "Er", "Er", "Au", "Au", "Au", "Au", "Au", "Er", "Au", "Er", "Au", "Er", "Au", "Er", "Au", "Er", "Au", "Er", "Au", "Er", "Au", "Er", "Au"], "cartesian_positions_angstrom": [[-9.737, 1.033, -17.136], [-7.64, 5.681, -16.629], [-1.16, 3.056, -15.8], [-10.717, 4.313, -16.829], [-3.935, 1.695, -16.463], [-7.518, 2.724, -16.036], [-4.991, 4.604, -15.637], [-0.36, 0.137, -15.806], [-10.53, 2.298, -14.815], [-8.014, 0.077, -14.657], [-5.604, 1.864, -14.048], [-2.777, 0.896, -14.069], [-1.579, 5.636, -13.716], [-2.994, 3.896, -13.352], [-11.746, 4.765, -13.056], [-6.366, 5.14, -12.677], [-8.727, 1.75, -12.242], [-12.297, 1.334, -12.281], [-1.249, 3.458, -12.015], [-4.586, 4.057, -11.914], [-10.618, 3.205, -11.96], [-7.642, 3.651, -11.831], [-10.39, 0.317, -11.628], [-4.604, 0.072, -10.804], [-7.639, 0.318, -10.774], [-1.354, 0.207, -10.75], [-4.516, 3.379, -10.205], [-1.501, 3.317, -10.176], [-10.602, 3.327, -10.126], [-7.507, 3.393, -10.016], [-3.027, 2.327, -9.999], [-12.11, 2.254, -9.94], [-9.063, 2.336, -9.892], [-6.001, 2.377, -9.845], [-3.041, 0.393, -9.739], [-6.066, 0.466, -9.63], [-8.966, 0.446, -9.423], [-12.268, 0.433, -9.311], [-4.49, 4.724, -8.903], [-10.648, 4.706, -8.927], [-1.428, 4.67, -8.934], [-7.637, 4.746, -8.817], [-10.597, 0.611, -8.245], [-4.554, 0.612, -8.192], [-7.591, 0.609, -8.069], [-1.541, 0.61, -8.073], [-6.067, 4.915, -7.42], [-12.148, 4.793, -7.442], [-3.089, 4.849, -7.375], [-9.078, 4.868, -7.356], [-12.14, 2.883, -7.23], [-3.049, 2.94, -7.212], [-9.117, 2.938, -7.198], [-6.076, 2.978, -7.175], [-4.572, 1.935, -6.858], [-10.614, 1.927, -6.815], [-7.576, 1.992, -6.775], [-1.542, 1.971, -6.771], [-1.501, 5.164, -6.31], [-10.654, 5.169, -6.305], [-7.583, 5.232, -6.262], [-4.57, 5.232, -6.264], [-10.633, 1.47, -5.072], [-7.599, 1.481, -5.043], [-4.554, 1.498, -5.088], [-1.52, 1.48, -5.037], [-1.519, 4.751, -4.484], [-10.634, 4.751, -4.484], [-7.596, 4.751, -4.484], [-4.557, 4.751, -4.484], [-12.153, 3.757, -4.196], [-9.115, 3.757, -4.196], [-6.076, 3.757, -4.196], [-3.038, 3.757, -4.196], [-12.153, 1.848, -3.866], [-9.115, 1.848, -3.866], [-6.076, 1.848, -3.866], [-3.038, 1.848, -3.866], [-1.519, 6.085, -3.178], [-10.634, 6.085, -3.178], [-7.596, 6.085, -3.178], [-4.557, 6.085, -3.178], [-10.634, 2.013, -2.462], [-7.596, 2.013, -2.462], [-4.557, 2.013, -2.462], [-1.519, 2.013, -2.462], [-10.634, 0.123, -1.775], [-7.596, 0.123, -1.775], [-4.557, 0.123, -1.775], [-1.519, 0.123, -1.775], [-12.153, 4.341, -1.445], [-9.115, 4.341, -1.445], [-6.076, 4.341, -1.445], [-3.038, 4.341, -1.445], [-10.634, 3.348, -1.156], [-7.596, 3.348, -1.156], [-4.557, 3.348, -1.156], [-1.519, 3.348, -1.156], [-12.153, 0.476, -0.616], [-9.115, 0.476, -0.616], [-6.076, 0.476, -0.616], [-3.038, 0.476, -0.616], [-10.634, 2.88, 0.616], [-7.596, 2.88, 0.616], [-4.557, 2.88, 0.616], [-1.519, 2.88, 0.616], [-12.153, 0.008, 1.156], [-9.115, 0.008, 1.156], [-6.076, 0.008, 1.156], [-3.038, 0.008, 1.156], [-12.153, 5.143, 1.445], [-9.115, 5.143, 1.445], [-6.076, 5.143, 1.445], [-3.038, 5.143, 1.445], [-12.153, 3.233, 1.775], [-9.115, 3.233, 1.775], [-6.076, 3.233, 1.775], [-3.038, 3.233, 1.775], [-12.153, 1.343, 2.462], [-9.115, 1.343, 2.462], [-6.076, 1.343, 2.462], [-3.038, 1.343, 2.462], [-10.634, 3.399, 3.178], [-7.596, 3.399, 3.178], [-4.557, 3.399, 3.178], [-1.519, 3.399, 3.178], [-10.634, 1.509, 3.866], [-7.596, 1.509, 3.866], [-4.557, 1.509, 3.866], [-1.519, 1.509, 3.866], [-12.153, 5.727, 4.196], [-9.115, 5.727, 4.196], [-6.076, 5.727, 4.196], [-3.038, 5.727, 4.196], [-10.634, 4.734, 4.484], [-7.596, 4.734, 4.484], [-4.557, 4.734, 4.484], [-1.519, 4.734, 4.484], [-12.152, 1.888, 5.043], [-9.112, 1.878, 5.057], [-6.079, 1.837, 5.068], [-3.037, 1.882, 5.043], [-10.618, 4.341, 6.319], [-7.613, 4.308, 6.301], [-4.566, 4.269, 6.266], [-1.506, 4.3, 6.282], [-12.164, 1.396, 6.776], [-6.072, 1.387, 6.829], [-9.105, 1.406, 6.795], [-3.047, 1.4, 6.785], [-10.639, 0.463, 7.222], [-1.527, 0.419, 7.163], [-7.608, 0.45, 7.268], [-4.544, 0.413, 7.219], [-3.056, 4.626, 7.362], [-6.084, 4.601, 7.403], [-9.1, 4.667, 7.472], [-12.144, 4.681, 7.42], [-6.107, 2.731, 8.139], [-12.147, 2.743, 8.112], [-3.048, 2.745, 8.107], [-9.113, 2.715, 8.167], [-7.634, 4.796, 8.906], [-4.548, 4.762, 8.816], [-1.494, 4.846, 8.816], [-10.639, 4.783, 9.01], [-1.537, 2.976, 9.382], [-7.586, 2.883, 9.494], [-10.626, 2.834, 9.4], [-4.544, 2.926, 9.64], [-1.579, 1.013, 9.864], [-10.62, 0.985, 10.022], [-7.601, 1.005, 10.185], [-4.672, 6.126, 9.998], [-4.672, 1.006, 10.011], [-7.657, 6.011, 10.324], [-1.529, 6.121, 10.124], [-9.116, -0.009, 10.354], [-6.08, 3.283, 10.731], [-2.91, 3.315, 10.726], [-12.24, 3.038, 10.738], [-9.099, 3.18, 10.852], [-7.61, 5.425, 12.098], [-4.56, 5.946, 11.848], [-1.768, 5.968, 11.963], [-1.705, 1.753, 12.089], [-10.769, 5.639, 12.228], [-10.794, 3.469, 12.235], [-7.274, 3.196, 12.502], [-4.61, 0.601, 13.288], [-3.336, 4.461, 12.859], [-6.55, 1.507, 13.712], [-3.578, 2.366, 13.005], [-11.056, 0.108, 13.706], [-9.141, 5.838, 14.059], [-12.811, 3.412, 14.401], [-9.323, 2.506, 14.542], [-5.924, 4.531, 15.164], [-1.588, 0.71, 15.093], [-3.174, 3.162, 15.629], [-1.814, 5.224, 17.219], [-9.633, 0.174, 16.327], [-3.955, 0.591, 17.09], [-1.398, 2.216, 17.717], [-7.279, 2.238, 16.796], [-4.809, 3.75, 17.727], [-10.929, 3.142, 16.71], [-8.355, 5.218, 16.998], [-3.334, 2.757, 20.044], [-13.151, 4.716, 20.153], [-6.722, 4.679, 19.626], [-2.231, -0.11, 19.382], [-8.873, -0.376, 19.142], [-6.257, 1.522, 19.735], [-11.832, 1.834, 20.042], [-9.112, 2.79, 19.021]]}, "structure_relaxed_in_r2scan": {"lattice_angstrom": [[-1.519, 6.128, 0.0], [-12.153, 0.0, 0.0], [2.525, -2.022, 38.113]], "species": ["Au", "Au", "Au", "Er", "Er", "Er", "Au", "Er", "Au", "Au", "Au", "Au", "O", "Er", "Er", "Er", "Er", "Er", "O", "O", "O", "O", "O", "O", "O", "O", "Ga", "Ga", "Ga", "Ga", "O", "O", "O", "O", "Ga", "Ga", "Ga", "Ga", "O", "O", "O", "O", "O", "O", "O", "O", "Ga", "Ga", "Ga", "Ga", "O", "O", "O", "O", "Ga", "Ga", "Ga", "Ga", "O", "O", "O", "O", "O", "O", "O", "O", "Ga", "Ga", "Ga", "Ga", "O", "O", "O", "O", "Ga", "Ga", "Ga", "Ga", "O", "O", "O", "O", "O", "O", "O", "O", "Ga", "Ga", "Ga", "Ga", "O", "O", "O", "O", "Ga", "Ga", "Ga", "Ga", "O", "O", "O", "O", "O", "O", "O", "O", "Ga", "Ga", "Ga", "Ga", "O", "O", "O", "O", "Ga", "Ga", "Ga", "Ga", "O", "O", "O", "O", "O", "O", "O", "O", "Ga", "Ga", "Ga", "Ga", "O", "O", "O", "O", "Ga", "Ga", "Ga", "Ga", "O", "O", "O", "O", "O", "O", "O", "O", "Ga", "Ga", "Ga", "Ga", "O", "O", "O", "O", "Ga", "Ga", "Ga", "Ga", "O", "O", "O", "O", "O", "O", "O", "O", "Ga", "Ga", "Ga", "Ga", "O", "O", "O", "Ga", "O", "Ga", "Ga", "Ga", "O", "O", "O", "O", "O", "O", "O", "Er", "O", "Er", "Er", "Er", "Er", "O", "O", "Er", "Er", "Au", "Au", "Au", "Au", "Au", "Er", "Au", "Er", "Au", "Er", "Au", "Er", "Au", "Er", "Au", "Er", "Au", "Er", "Au", "Er", "Au"], "cartesian_positions_angstrom": [[-9.718, 0.976, -16.978], [-7.634, 5.597, -16.348], [-1.053, 3.113, -15.619], [-10.666, 4.291, -16.606], [-3.88, 1.606, -16.224], [-7.496, 2.641, -15.91], [-4.952, 4.512, -15.45], [-0.274, 0.166, -15.591], [-10.469, 2.273, -14.642], [-8.081, 0.045, -14.47], [-5.564, 1.849, -13.934], [-2.697, 0.882, -13.896], [-1.488, 5.684, -13.51], [-2.924, 3.917, -13.27], [-11.707, 4.777, -12.907], [-6.307, 5.153, -12.651], [-8.687, 1.826, -12.222], [-12.248, 1.379, -12.195], [-1.21, 3.46, -11.926], [-4.523, 4.113, -11.855], [-10.61, 3.179, -11.878], [-7.582, 3.655, -11.805], [-10.328, 0.291, -11.282], [-4.597, 0.047, -10.759], [-7.593, 0.348, -10.788], [-1.345, 0.227, -10.715], [-4.502, 3.376, -10.195], [-1.487, 3.302, -10.114], [-10.58, 3.292, -10.055], [-7.489, 3.388, -10.003], [-3.018, 2.323, -9.931], [-12.105, 2.256, -9.851], [-9.031, 2.337, -9.848], [-5.979, 2.395, -9.783], [-3.033, 0.388, -9.753], [-6.077, 0.486, -9.634], [-9.063, 0.395, -9.599], [-12.261, 0.426, -9.295], [-4.496, 4.723, -8.867], [-10.654, 4.7, -8.885], [-1.452, 4.661, -8.861], [-7.621, 4.746, -8.799], [-10.626, 0.6, -8.192], [-4.554, 0.623, -8.142], [-7.623, 0.625, -8.095], [-1.512, 0.601, -8.023], [-6.076, 4.925, -7.43], [-12.143, 4.828, -7.418], [-3.086, 4.852, -7.386], [-9.092, 4.915, -7.39], [-12.141, 2.918, -7.138], [-3.047, 2.952, -7.126], [-9.125, 2.973, -7.131], [-6.085, 2.996, -7.099], [-4.58, 1.95, -6.844], [-10.613, 1.937, -6.821], [-7.594, 1.979, -6.812], [-1.535, 1.974, -6.775], [-1.511, 5.175, -6.278], [-10.647, 5.205, -6.272], [-7.591, 5.242, -6.243], [-4.572, 5.226, -6.249], [-10.634, 1.487, -5.044], [-7.603, 1.507, -5.035], [-4.557, 1.516, -5.046], [-1.517, 1.497, -5.017], [-1.519, 4.751, -4.484], [-10.634, 4.751, -4.484], [-7.596, 4.751, -4.484], [-4.557, 4.751, -4.484], [-12.153, 3.757, -4.196], [-9.115, 3.757, -4.196], [-6.076, 3.757, -4.196], [-3.038, 3.757, -4.196], [-12.153, 1.848, -3.866], [-9.115, 1.848, -3.866], [-6.076, 1.848, -3.866], [-3.038, 1.848, -3.866], [-1.519, 6.085, -3.178], [-10.634, 6.085, -3.178], [-7.596, 6.085, -3.178], [-4.557, 6.085, -3.178], [-10.634, 2.013, -2.462], [-7.596, 2.013, -2.462], [-4.557, 2.013, -2.462], [-1.519, 2.013, -2.462], [-10.634, 0.123, -1.775], [-7.596, 0.123, -1.775], [-4.557, 0.123, -1.775], [-1.519, 0.123, -1.775], [-12.153, 4.341, -1.445], [-9.115, 4.341, -1.445], [-6.076, 4.341, -1.445], [-3.038, 4.341, -1.445], [-10.634, 3.348, -1.156], [-7.596, 3.348, -1.156], [-4.557, 3.348, -1.156], [-1.519, 3.348, -1.156], [-12.153, 0.476, -0.616], [-9.115, 0.476, -0.616], [-6.076, 0.476, -0.616], [-3.038, 0.476, -0.616], [-10.634, 2.88, 0.616], [-7.596, 2.88, 0.616], [-4.557, 2.88, 0.616], [-1.519, 2.88, 0.616], [-12.153, 0.008, 1.156], [-9.115, 0.008, 1.156], [-6.076, 0.008, 1.156], [-3.038, 0.008, 1.156], [-12.153, 5.143, 1.445], [-9.115, 5.143, 1.445], [-6.076, 5.143, 1.445], [-3.038, 5.143, 1.445], [-12.153, 3.233, 1.775], [-9.115, 3.233, 1.775], [-6.076, 3.233, 1.775], [-3.038, 3.233, 1.775], [-12.153, 1.343, 2.462], [-9.115, 1.343, 2.462], [-6.076, 1.343, 2.462], [-3.038, 1.343, 2.462], [-10.634, 3.399, 3.178], [-7.596, 3.399, 3.178], [-4.557, 3.399, 3.178], [-1.519, 3.399, 3.178], [-10.634, 1.509, 3.866], [-7.596, 1.509, 3.866], [-4.557, 1.509, 3.866], [-1.519, 1.509, 3.866], [-12.153, 5.727, 4.196], [-9.115, 5.727, 4.196], [-6.076, 5.727, 4.196], [-3.038, 5.727, 4.196], [-10.634, 4.734, 4.484], [-7.596, 4.734, 4.484], [-4.557, 4.734, 4.484], [-1.519, 4.734, 4.484], [-12.158, 1.872, 5.016], [-9.116, 1.868, 5.022], [-6.079, 1.842, 5.055], [-3.042, 1.862, 5.027], [-10.632, 4.324, 6.285], [-7.621, 4.304, 6.284], [-4.597, 4.266, 6.262], [-1.525, 4.291, 6.259], [-12.188, 1.386, 6.768], [-6.08, 1.409, 6.851], [-9.115, 1.407, 6.786], [-3.067, 1.395, 6.794], [-10.65, 0.448, 7.11], [-1.548, 0.399, 7.11], [-7.611, 0.434, 7.176], [-4.567, 0.402, 7.169], [-3.077, 4.605, 7.379], [-6.115, 4.595, 7.45], [-9.122, 4.663, 7.471], [-12.156, 4.678, 7.408], [-6.141, 2.734, 8.168], [-12.178, 2.743, 8.055], [-3.059, 2.744, 8.08], [-9.143, 2.737, 8.093], [-7.651, 4.805, 8.913], [-4.61, 4.756, 8.838], [-1.533, 4.843, 8.781], [-10.706, 4.809, 8.9], [-1.573, 2.975, 9.381], [-7.644, 2.886, 9.578], [-10.664, 2.837, 9.358], [-4.614, 2.934, 9.719], [-1.628, 1.025, 9.843], [-10.681, 0.974, 9.923], [-7.661, 0.973, 10.1], [-4.705, 6.135, 10.028], [-4.71, 1.015, 9.985], [-7.694, 6.038, 10.344], [-1.593, 6.125, 10.111], [-9.185, -0.012, 10.303], [-6.167, 3.242, 10.797], [-2.959, 3.323, 10.68], [-12.266, 3.04, 10.672], [-9.22, 3.218, 10.671], [-7.658, 5.515, 12.15], [-4.59, 5.954, 11.852], [-1.816, 5.999, 11.933], [-1.738, 1.754, 12.083], [-10.823, 5.619, 12.14], [-10.775, 3.462, 12.148], [-7.018, 3.37, 12.786], [-4.599, 0.624, 13.339], [-3.349, 4.47, 12.882], [-6.49, 1.57, 13.94], [-3.612, 2.375, 12.938], [-11.111, 0.068, 13.656], [-9.238, 5.953, 13.881], [-12.7, 3.334, 14.234], [-9.352, 2.439, 14.317], [-5.506, 4.563, 15.031], [-1.599, 0.649, 14.995], [-2.962, 3.178, 15.565], [-1.676, 5.255, 17.128], [-9.605, 0.175, 16.194], [-3.889, 0.644, 17.016], [-1.153, 2.121, 17.555], [-7.08, 2.269, 16.29], [-4.722, 3.47, 17.567], [-10.806, 3.267, 16.508], [-8.118, 5.331, 16.763], [-3.081, 2.707, 19.807], [-12.951, 4.71, 19.927], [-6.531, 4.532, 19.365], [-2.185, -0.21, 19.186], [-8.65, -0.334, 18.859], [-6.107, 1.411, 19.308], [-11.574, 1.799, 19.8], [-8.919, 2.736, 18.682]]}}], "notes_on_the_results": {"notes": ["in cell 1 one or more of the contact's atoms have at least four O neighbours, as in their oxide, which the mixed layer's thickness can miss; the barrier is that of this reacted interface", "in cell 1 the two interfaces together hold much more O than the semiconductor's formula gives, as the search could add and remove atoms; a real contact with less O to draw on could have another barrier", "in the cell part of the thin contact has sheared or left its crystal's sites, and the interface energy includes what that gained", "at electron barriers under 0.31 eV the Fermi level is inside r²SCAN's own conduction band, whose electrons may hold the barrier up", "in its cell the two crystals have mixed, so the interface isn't abrupt: the barrier there is that of the mixed layer found, and not of the contact's own crystal and face, and the interface energy includes the heat of that reaction, as far as this thin cell and short search let it go", "the search could add or remove atoms at the chemical potentials given, as if from a reservoir, and the interface energy includes what that gained; had the two crystals been their only source, with pure elements left over, the same cells would give −0.92 J/m², or less if those elements reacted in turn", "the valence edge is the highest level on the k-mesh, without spin–orbit coupling, so the gap and the hole barrier may be a little over this method's converged values", "the bulk lattices, and any relaxation that isn't's, with its printed forces, are from older builds, which hold a lanthanide's 4f shell in the core by other PAW files: pslibrary's, with an added f projector"]}, "run_times": ["structure search with the learned potential PET-MAD (216 atoms): 890 s on 16 vCPUs (AMD EPYC).", "r²SCAN relaxation (216 atoms): 586 s on 16 vCPUs (Intel Xeon).", "r²SCAN single point of a contact's cell (216 atoms): 70 s on 32 vCPUs (AMD EPYC).", "r²SCAN single point of the bulk semiconductor in the DFT code (10 atoms): 6 s on 16 vCPUs (AMD EPYC).", "r²SCAN single points of the bulk references in the DFT code, 6 runs (1 to 10 atoms): 3 to 8 s each on 8 vCPUs (AMD EPYC, Intel Xeon)."]}